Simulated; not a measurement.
{"formula": "Pb2ZrTiO6", "space_group": "R3m", "property": "point defect", "of": {"defect": "Ta on Ti's site"}, "method": {"name": "HSE06 supercell at one k-point, with the atoms relaxed from where r²SCAN left them after a search in PBEsol, and corrected for its size, with r²SCAN's changes of energy in a larger supercell of 130 atoms", "program": "VASP 6.6.1, with our DFT code for the band gap and the permittivities, and pydefect 0.10.1 for the correction", "known_error": "Twenty donors' levels were 0.13 eV from measured ones on average, but the eight deeper than 0.1 eV were 0.3 off and the worst 1.2; those tests had no larger supercell and no relaxation in the hybrid. This method failed a later check on impurities of many sorts, though it would have passed without the cases in Ge. It missed 11 of 52 measured levels, and we allowed at most a fifth. With each missed one put at a band edge, it was off by 17% of the gap on average, and a guess of mid-gap by 24%. That leaves out 54 more, which it hadn't settled or hadn't been run for. Of the 33 in hosts other than Ge it missed 2, and was off by 9%, against that guess's 24%."}, "notes": ["Charges from +1 to −1 were calculated, in a supercell of 60 atoms whose images lie 10.0 Å apart. There, at one mean-value k-point, away from Γ, VASP relaxed twelve defect structures with PBEsol, and then, with r²SCAN, the best at each charge that the defect held. A relaxation stops, often at its first step in the second functional, once it is predicted to gain under 4 meV more in the first or 8 meV in the second, and that gain is counted. One that runs out of steps may have up to 50 meV left. The size correction (after Kumagai and Oba) uses a static permittivity of 30 to 171 by axis.", "Only the nearest neighbours are listed, so longer bonds may be left out.", "In such a compound of Pb and Ti, HSE06's gap may be too wide as well as too narrow, and the levels' depths err with it.", "Spin–orbit coupling is left out, though it is strong in the 5d shell of Ta, so any level or spin that involves that shell is less sure.", "The remaining notes are on the crystal's structure and ground state.", "In a wide-gap oxide of Ti, V, Nb, Ta, Mo or W, the gap in r²SCAN is typically 0 to 15% below the measured edge of absorption, by our tests."], "caution": "Some of these results are doubtful; see the notes after them.", "structure": {"cell": {"a": 5.735, "c": 14.245}, "sites": [["Pb", "3a", 0, 0, 0], ["Pb", "3a", 0, 0, 0.4975], ["Zr", "3a", 0, 0, 0.7296], ["Ti", "3a", 0, 0, 0.2297], ["O", "9b", 0.1667, 0.8333, 0.2936], ["O", "9b", 0.1768, 0.8232, 0.7987]], "relaxed_in": "r²SCAN", "starting_structure": "a calculated one from the Materials Project"}, "values": {"host_band_gap_eV": 3.9, "stable_charges": null, "transition_levels": [{"charges": "+1/0", "above_valence_band_eV": null, "below_conduction_band_eV": null}]}, "ground_state": {"method": "r²SCAN", "program": "our DFT code", "energy_above_hull_meV_per_atom": 31, "magnetic_order": "none"}, "notes_on_the_results": {"notes": ["VASP then relaxed the perfect cell and two of the defect's structures in HSE06, on the same lattice. The perfect cell's atoms moved by up to 0.03 Å, which gained 0.04 eV, and the defect's structures were given the same moves beforehand. The valence-band top is the perfect cell's highest level, moved by r²SCAN's step from its k-point to the true top. The gap of 3.90 eV is HSE06's by our DFT code on r²SCAN's structure, plus the 0.02 eV by which relaxing widened it at the cell's k-point. These values leave out spin–orbit coupling, which narrows the ground state's gap by 0.04 eV.", "The study in r²SCAN has these doubts. An electron traps itself beside it by 0.44 eV, and in the perfect crystal by 0.39 eV, so the defect hardly binds it, and the energy and levels at a charge of 0 aren't counted. The hybrid started only from its structures, so a level beside a charge of 0 isn't settled here either.", "With r²SCAN, VASP also relaxed the states that are stable or nearly so in a larger supercell, of 130 atoms whose images lie 12.8 Å apart, and corrected them likewise. That changed their energies by −0.01 eV at +1 and −0.04 eV at 0. HSE06 wasn't run in that cell, and its energies at those charges are given the same changes.", "As the Fermi level rises through the gap, the defect's charge seems to go from +1 to 0. (+1/0) isn't settled, and came out 3.24 eV above the valence-band top and 0.66 eV below the conduction-band bottom. No negative state was found to be stable in the gap (but no starting structure put a second electron into the first one's distortion).", "Counting from the valence-band top, the study from r²SCAN's energies, in HSE06's gap of 3.88 eV on r²SCAN's structure, has (+1/0) at 3.45 eV. That study's energy at a charge of 0 isn't plain r²SCAN's, whose self-interaction tends to spread a carrier. The trapped electron's energy is taken from its orbital, as calculated in the same structure without that carrier. Not all of that study's levels are settled.", "At a charge of +1, it has 6 O at 1.93 to 2.05 Å, where Ti had 6 O at 1.88 to 2.10 Å. At a charge of 0, with one unpaired electron and 91% of the atoms' spin on one Ti, it has 6 O at 1.93 to 2.05 Å, where Ti had 6 O at 1.88 to 2.10 Å.", "The defect's own relaxation in HSE06 gained 0.01 eV at +1 and 0.03 eV at 0. With self-interaction taken out, the study in r²SCAN traps an electron 0.44 eV from the conduction-band bottom, at a charge of 0. Methods can differ by half an eV or more on such a carrier, even on one structure.", "The following capture's numbers are only for information, and aren't settled, since its level isn't. At a charge of 0 the defect can capture a hole from the valence-band top, which frees 3.24 eV. The atoms then move, by 3.0 amu^½ Å in mass-weighted distance, and give 0.76 eV to phonons, so the emission peaks at 2.48 eV. Of that relaxation, 0.10 eV is the correction for the cell's size, mostly for the ions' polarisation beyond it. The motion and its forces are only those within the cell. By the forces that set off that motion, the phonons' mean energy is 80 meV, and so the Huang–Rhys factor is 9.5. That makes the band 0.58 eV wide at half its height in the cold, and 0.61 eV at 300 K. The two states' parabolas cross 2.0 eV up, which is the classical barrier to capture without light. Any error in HSE06's gap passes into these energies.", "Where Ta has a partly filled d or f shell, its levels are less sure, since its starting structures and spins come from semilocal functionals, and a hybrid too can misplace such a shell. At a charge of −1 the extra electrons spread widely from each of the search's usual starting structures that settled in PBEsol, whose conduction band lies too low. So four distorted starting structures were relaxed again at a k-point where that band lies 0.11 eV higher. None gave a settled structure with those electrons localised in the gap. A DX centre isn't ruled out.", "This defect has settled charges or levels only in r²SCAN, so no other functional confirms them.", "The remaining notes are on the crystal's structure and ground state.", "Another structure of this formula, one from the Materials Project in space group P4mm, lies 10 meV per atom below the crystal."]}, "run_times": {"this_property": ["Our DFT code, r²SCAN single point (10 atoms, 4×4×4 k-mesh): 6 s on 4 vCPUs (AMD EPYC).", "Our DFT code, HSE06 single point with band energies (10 atoms, 50 k-points, bands at 3 k-points): 34 s on 16 vCPUs (AMD EPYC).", "Our DFT code, r²SCAN single point with band energies (10 atoms, 5×5×5 k-mesh, bands at 4 k-points): 7 s on 4 vCPUs (AMD EPYC).", "Our DFT code, r²SCAN DFPT Γ-point phonons, permittivity and Born charges with their ground state (10 atoms, 4×4×4 k-mesh, further k-points of its own for the field's response): 17 s on 16 vCPUs (AMD EPYC).", "Our DFT code, r²SCAN DFPT Γ-point phonons with their ground state (10 atoms, 320 k-points): 36 s on 16 vCPUs (AMD EPYC).", "pydefect, finite-size charge corrections, 20 runs: 2 to 3 s each on 4 vCPUs (AMD EPYC), summing to 51 s.", "Its runs, timed or not, include those on the perfect crystal, and the semilocal search for the defect's structures."]}}